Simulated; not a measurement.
{"formula": "RbVO(SO4)2", "space_group": "P2_12_12_1", "property": "effective masses", "method": {"name": "r²SCAN without spin–orbit coupling or phonons, as the bare bands' conductivity masses, averaged over each edge's carriers at 300 K", "program": "The DFT code and BoltzTraP2 26.3.1", "known_error": "We have no test on bands as narrow as its holes', whose masses depend strongly on the functional, and whose real carriers often hop as small polarons, while in our tests the electrons' masses of 12 semiconductors were 8% off HSE06's."}, "notes": ["A carrier's mass is the harmonic mean over directions.", "The distance to the next band is the least at one k-point, among the states within 0.1 eV of the edge.", "A density-of-states mass gives the effective density of states at 300 K, and can lie under the conductivity mass where a band isn't parabolic.", "Values are capped at 50 mₑ. A heavier mass is only rough, and the interpolation's noise can make it far too light.", "Coordinates of k are in the reciprocal axes of the conventional cell.", "The remaining notes are on the crystal's structure and ground state.", "The gap in r²SCAN is typically 20 to 30% too narrow, by our tests."], "values": {"electron_mass_mₑ": 2.7, "electron_masses_by_direction_mₑ": {"along a": 0.89, "along c": "over 50", "along b": "over 50"}, "electron_density_of_states_mass_mₑ": 11, "effective_density_of_conduction_states_at_300_K_per_cm3": 9e+20, "conduction_bottom_at": "zone-boundary point k = (0, 0, 0.5)", "distance_to_the_next_conduction_band_eV": 0.0, "hole_mass_mₑ": 18, "hole_masses_by_direction_mₑ": {"along a": 9.8, "along c": 26, "along b": 41}, "hole_density_of_states_mass_mₑ": 10, "effective_density_of_valence_states_at_300_K_per_cm3": 8.4e+20, "valence_top_at": "Γ", "distance_to_the_next_valence_band_eV": 0.0}, "structure": {"cell": {"a": 4.952, "b": 8.907, "c": 16.89}, "sites": [["Rb", "4a", 0.225, 0.0868, 0.0618], ["V", "4a", 0.2458, 0.1677, 0.3091], ["S", "4a", 0.2428, 0.3795, 0.5743], ["S", "4a", 0.2479, 0.7715, 0.3006], ["O", "4a", 0.0197, 0.1943, 0.2149], ["O", "4a", 0.0256, 0.9189, 0.8874], ["O", "4a", 0.0435, 0.3313, 0.7626], ["O", "4a", 0.0535, 0.5842, 0.1404], ["O", "4a", 0.2101, 0.2308, 0.8852], ["O", "4a", 0.2149, 0.5123, 0.012], ["O", "4a", 0.2428, 0.3325, 0.3394], ["O", "4a", 0.244, 0.0833, 0.762], ["O", "4a", 0.2427, 0.7764, 0.0542]], "relaxed_in": "r²SCAN", "starting_structure": "a calculated one from the Materials Cloud three-dimensional crystals database, as copied in the data set Massive Atomic Diversity"}, "ground_state": {"method": "r²SCAN", "program": "dft", "energy_above_hull_meV_per_atom": 0, "magnetic_order": "none"}, "notes_on_the_results": {"notes": ["The conduction band comes within 0.02 eV of its bottom at Γ too.", "Electrons, whose edge lies at the zone-boundary point k = (0, 0, 0.5): 0.89 mₑ along a, 560 along c and 1400 along b, with a harmonic mean of 2.67. Their band comes within 0.02 eV of that edge at Γ, where the gap counts as direct. Their density-of-states mass, with all bands and valleys, is 10.8 mₑ. Two bands meet at the edge, to within 5 meV."]}, "run_times": {"this_property": ["r²SCAN single point with band energies, 5 runs (52 atoms, 12 k-points): from 21 s (bands at 24 k-points) to 5.4 min (bands at 320 k-points) on 16 vCPUs (AMD EPYC), summing to 12 min.", "r²SCAN single point with band energies (52 atoms, 12 k-points, bands at 1 k-point): 31 s on 4 vCPUs (AMD EPYC).", "BoltzTraP2, band interpolation and Boltzmann transport (52 atoms, 20 bands, 219 irreducible k-points): 5 s on 4 vCPUs (AMD EPYC).", "Together these used 3.2 vCPU-hours."]}}